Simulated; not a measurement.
{"formula": "BaSrTe4", "space_group": "P4/nbm", "property": "Seebeck coefficient against doping and temperature", "of": {"carriers": "holes"}, "method": {"name": "Boltzmann equation at a constant relaxation time, on r²SCAN's bands with spin–orbit coupling and without rVV10", "program": "The DFT code and BoltzTraP2 26.3.1", "known_error": "In our tests on 18 doped crystals with gaps under 1 eV in r²SCAN, it missed 76 measured coefficients by 24 μV/K in the median, and nine in ten by under 100. Our checks add no k-points between the lines that a note describes, so a value can occasionally be off by several times what they show, above all where many bands cross near an edge, as in a supercell."}, "notes": ["Each mass is that of one parabolic band with as many holes and the same conductivity or Seebeck coefficient. Those are of the holes alone, and count the undoped crystal's own among them.", "While one sign of carrier conducts, the coefficient depends on how the relaxation time changes with energy, and not on its length. The second set of values has scattering in proportion to the density of states, which in doped crystals missed measurements by more, nearly always falling short, and sometimes had the wrong sign.", "The highest power factor is sought among the dopings of 10¹⁷ to 10²¹ per cm³ that give the coefficient the carriers' own sign, and leave the Fermi level within 0.5 eV of the gap.", "Doping only moves the Fermi level in the static crystal's bands, which is crude at 10²¹ per cm³. Phonon drag and polarons are left out, and whether the crystal can be so doped or so heated isn't calculated.", "The remaining notes are on the crystal's structure and ground state.", "Without spin–orbit coupling, a narrow gap in r²SCAN+rVV10 of a compound of Sb, Te, Hg or Tl can be too wide as well as too narrow."], "caution": "Some of these results are doubtful; see the notes after them.", "values": {"net_doping_per_cm3": [1e+18, 1e+19, 1e+20, 1e+21], "seebeck_coefficient_microvolt_per_K": {"300 K": [409, 218, 74, null], "600 K": [423, 306, 133, 45], "900 K": [30, 266, 179, 63]}, "seebeck_coefficient_with_scattering_by_density_of_states_microvolt_per_K": {"300 K": [360, 172, 41, null], "600 K": [434, 253, 86, 13], "900 K": [320, 284, 122, 19]}, "seebeck_coefficient_by_axis_microvolt_per_K": {"a": {"300 K": [410, 219, 76, null], "600 K": [424, 309, 136, 46], "900 K": [27, 267, 182, 65]}, "c": {"300 K": [402, 210, 52, null], "600 K": [414, 279, 93, -8], "900 K": [null, 243, 127, 3]}}, "conductivity_over_relaxation_time_1e18_per_ohm_m_s": {"300 K": [0.068, 0.67, 6.2, null], "600 K": [0.072, 0.63, 5.8, 41], "900 K": [0.41, 0.71, 5.5, 39]}, "conductivity_over_relaxation_time_by_axis_1e18_per_ohm_m_s": {"a": {"300 K": [0.094, 0.93, 8.6, null], "600 K": [0.1, 0.88, 8.3, 60], "900 K": [0.58, 1.0, 7.8, 58]}, "c": {"300 K": [0.016, 0.16, 1.2, null], "600 K": [0.015, 0.13, 1.0, 2.3], "900 K": [0.066, 0.12, 0.81, 2.2]}}, "undoped_seebeck_coefficient_microvolt_per_K": {"300 K": -15, "600 K": -23, "900 K": -27}, "undoped_seebeck_coefficient_with_scattering_by_density_of_states_microvolt_per_K": {"300 K": 830, "600 K": 457, "900 K": 316}, "undoped_seebeck_coefficient_by_axis_microvolt_per_K": {"a": {"300 K": -21, "600 K": -28, "900 K": -29}, "c": {"300 K": 59, "600 K": null, "900 K": null}}, "undoped_conductivity_over_relaxation_time_1e18_per_ohm_m_s": {"300 K": 3.5e-05, "600 K": 0.032, "900 K": 0.4}, "undoped_conductivity_over_relaxation_time_by_axis_1e18_per_ohm_m_s": {"a": {"300 K": 4.9e-05, "600 K": 0.045, "900 K": 0.57}, "c": {"300 K": 7.8e-06, "600 K": 0.006, "900 K": 0.063}}, "undoped_carriers_of_each_sign_per_cm3": {"300 K": 270000000000000.0, "600 K": 2.8e+17, "900 K": 3.9e+18}, "fermi_level_below_the_valence_band_top_eV": {"300 K": [-0.06, 0.01, 0.14, null], "600 K": [-0.17, -0.05, 0.12, 0.5], "900 K": [-0.2, -0.12, 0.09, 0.49]}, "conductivity_mass_in_electron_masses": {"300 K": [0.41, 0.42, 0.46, null], "600 K": [0.45, 0.45, 0.48, 0.7], "900 K": [0.48, 0.48, 0.51, 0.71]}, "seebeck_mass_in_electron_masses": {"300 K": [0.52, 0.52, 0.55, null], "600 K": [0.54, 0.54, 0.56, 0.76], "900 K": [0.56, 0.56, 0.58, 0.72]}, "highest_power_factor_over_relaxation_time_1e10_W_per_m_K2_s": {"300 K": 3.8, "600 K": 10, "900 K": 19}, "doping_at_that_power_factor_per_cm3": {"300 K": 4e+19, "600 K": 9e+19, "900 K": 2e+20}, "seebeck_coefficient_at_that_power_factor_microvolt_per_K": {"300 K": 128, "600 K": 138, "900 K": 130}, "gap_of_these_bands_eV": 0.59}, "structure": {"origin_choice": 2, "cell": {"a": 7.109, "c": 8.662}, "sites": [["Ba", "2a", 0.25, 0.25, 0], ["Sr", "2b", 0.25, 0.25, 0.5], ["Te", "8m", 0.1113, 0.8887, 0.2623]], "relaxed_in": "r²SCAN+rVV10", "starting_structure": "a calculated one from the Alexandria database"}, "ground_state": {"method": "r²SCAN+rVV10", "program": "dft", "energy_above_hull_meV_per_atom": 14, "magnetic_order": "none"}, "notes_on_the_results": {"notes": ["The undoped crystal's own electrons and holes change the coefficient by 10 μV/K or more up to 10¹⁸ per cm³ at 600 K and up to 10¹⁹ at 900 K, and the second set's often at heavier doping and lower temperature too. Those values hang on the gap, and on giving electrons and holes the same relaxation time. r²SCAN usually makes a gap too narrow. HSE06 gives these bands a gap of 0.94 eV.", "The bands have a gap of 0.59 eV, against a gap of 0.65 eV without spin–orbit coupling.", "Within 0.3 eV of their top, the valence bands have maxima at Γ (one valley).", "The sums count the calculated bands' states within 1.2 eV of the band edges, with BoltzTraP2's limit on the Fermi function's argument (fd._FD_XMAX) set to 60. For the second set, our script finds the mean squared velocity at each energy in bins of 0.005 meV, on up to eight randomly shifted k-meshes.", "BoltzTraP2 interpolated the bands from 482 k-points that symmetry leaves distinct, and misses further points near the edges by about 2 meV. The crystal's lattice planes lie up to 8.7 Å apart, so each k-point near a band edge was put on a line of 12 across the zone, at right angles to those planes. As a check, the sums were repeated with lines of half as many, and with a Fourier series that is smoother from one line to the next, each time with other random shifts. That changes the given tables of Seebeck coefficients and conductivities by 3% or less, with a coefficient's size taken as at least 86 μV/K and at most 500. Any that it changes by over 5%, or doesn't give, is null, as is an axis's coefficient wherever its conductivity is. So is any mass or power factor that rests on one, or itself changes by over 10%, or whose best doping isn't settled.", "The undoped values hang on the gap, and the coefficient above all on the assumption that electrons and holes have the same relaxation time. At 300, 600 and 900 K the two sets disagree even in its sign, so the bands alone don't settle it. At 300 K they hold only for a perfect crystal, since a real one's defects can outnumber so few carriers.", "A Seebeck coefficient is also null where the Fermi level would lie over 0.5 eV beyond the gap, which wasn't calculated.", "The values without an axis are for grains of all orientations side by side. It can conduct under 5% as well along c as it does at best, so the coefficient there is of little use, and a few carriers of the other sign can set it."]}, "run_times": {"this_property": ["r²SCAN single point, 2 runs (12 atoms): 10 s (36 k-points) and 16 s (96 k-points) on 4 vCPUs (AMD EPYC).", "r²SCAN single point with band energies (12 atoms, 54 k-points, bands at 39 k-points): 12 s on 16 vCPUs (AMD EPYC).", "r²SCAN single point with band energies (12 atoms, 54 k-points, bands at 10 k-points): 14 s on 4 vCPUs (AMD EPYC).", "r²SCAN+SOC single point with band energies, 5 runs (12 atoms, 48 k-points): from 16 s (bands at 6 k-points) to 1.8 min (bands at 116 k-points) on 16 vCPUs, summing to 4.2 min.", "r²SCAN+SOC single point with band energies (12 atoms, 48 k-points, bands at 162 k-points): 2.0 min on 16 vCPUs (Intel Xeon).", "BoltzTraP2, band interpolation and Boltzmann transport, 3 runs (12 atoms, 7 bands): from 6 s (482 irreducible k-points) to 9 s (414 irreducible k-points) on 4 vCPUs (AMD EPYC), summing to 24 s.", "BoltzTraP2, band interpolation and search for valleys (12 atoms, 7 bands, 326 irreducible k-points): 6 s on 4 vCPUs (AMD EPYC).", "Together these used 1.8 vCPU-hours."]}}